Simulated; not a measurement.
{"series": "Capture at the levels of Mo_Ge in rutile GeO₂", "what_changes": "the charge", "about": "These values are gathered from the members' own records, and the series may have further members that aren't given here. A pair of members is compared in the methods that have both. The methods disagree on it if two put it in opposite orders, each by more than any stated margin, and it's otherwise too close to tell if one is within that margin. Signs are counted likewise. A percentage is null where the mean size is within the margin. Agreement between methods doesn't show that they're right.", "quantities": [{"quantity": "the level above the valence band, in eV", "methods_and_checks": ["DFT, in supercells of 120 to 224 sites, with the screened hybrid HSE06, r²SCAN with 1/ε∞ of exact exchange (DD-r²SCAN), the middle-range hybrid HISS and plain r²SCAN. Each has its own band edges and its own curves, along the line between the two charges' minima. A small v is a vacancy. HSE06's levels passed their lab check, missing 55 measured ones, mostly in Si, Ge and GaN, by 0.13 eV on average (10% of the gap), while HISS's and r²SCAN's failed it. HSE06's differences within a host missed by 0.14 eV, nearly their own mean size, its only three in oxides were about 0.4 eV too shallow, and no gate oxide or silicon nitride was checked."], "members": [{"member": "(+2/+1)", "HSE06": 0.71, "DD-r²SCAN": 1.12, "HISS": 1.03, "r²SCAN": 0.06}, {"member": "(+1/0)", "HSE06": 2.46, "DD-r²SCAN": 2.84, "HISS": 2.78, "r²SCAN": 1.79}, {"member": "(0/-1)", "note": "It's outside the gap in r²SCAN.", "HSE06": 3.7, "DD-r²SCAN": 4.1, "HISS": 4.13, "r²SCAN": 2.95}], "agreement": {"margin": 0.03, "all methods": {"on_each_member's_sign": {"agree": 3, "disagree": 0}, "on_each_pair's_order": {"agree": 3, "disagree": 0}}, "DD-r²SCAN against HSE06": {"on_each_member's_sign": {"agree": 3, "disagree": 0}, "on_each_pair's_order": {"agree": 3, "disagree": 0}, "mean_difference": 0.397, "mean_absolute_difference_as_percent_of_the_mean_size": 17.3}, "HISS against HSE06": {"on_each_member's_sign": {"agree": 3, "disagree": 0}, "on_each_pair's_order": {"agree": 3, "disagree": 0}, "mean_difference": 0.357, "mean_absolute_difference_as_percent_of_the_mean_size": 15.6, "mean_absolute_difference_in_changes_between_members_as_percent_of_their_mean_size": 3.7}, "r²SCAN against HSE06": {"on_each_member's_sign": {"agree": 3, "disagree": 0}, "on_each_pair's_order": {"agree": 3, "disagree": 0}, "mean_difference": -0.69, "mean_absolute_difference_as_percent_of_the_mean_size": 30.1, "mean_absolute_difference_in_changes_between_members_as_percent_of_their_mean_size": 3.3}}}, {"quantity": "the mean of the two charges' relaxation energies, in eV", "methods_and_checks": ["DFT, in supercells of 120 to 224 sites, with the screened hybrid HSE06, r²SCAN with 1/ε∞ of exact exchange (DD-r²SCAN), the middle-range hybrid HISS and plain r²SCAN. Each has its own band edges and its own curves, along the line between the two charges' minima. A small v is a vacancy. These missed their lab check: 20 in HSE06, mostly in GaN, were too large by 0.17 eV on average (53% of their mean), as an offset and not a factor, though changes within a host were good to 28%."], "members": [{"member": "(+2/+1)", "HSE06": 0.96, "DD-r²SCAN": 1.03, "HISS": 1.09, "r²SCAN": 0.85}, {"member": "(+1/0)", "HSE06": 0.85, "DD-r²SCAN": 0.9, "HISS": 0.94, "r²SCAN": 0.78}, {"member": "(0/-1)", "note": "r²SCAN's rests on an extended curve.", "HSE06": 0.87, "DD-r²SCAN": 0.91, "HISS": 0.94, "r²SCAN": 0.73}], "agreement": {"margin": 0.03, "all methods": {"on_each_member's_sign": {"agree": 3, "disagree": 0}, "on_each_pair's_order": {"disagree": 0}}, "DD-r²SCAN against HSE06": {"on_each_member's_sign": {"agree": 3, "disagree": 0}, "on_each_pair's_order": {"disagree": 0}, "mean_difference": 0.0533, "mean_absolute_difference_as_percent_of_the_mean_size": 6.0, "mean_absolute_difference_in_changes_between_members_as_percent_of_their_mean_size": 27.3}, "HISS against HSE06": {"on_each_member's_sign": {"agree": 3, "disagree": 0}, "on_each_pair's_order": {"disagree": 0}, "mean_difference": 0.0967, "mean_absolute_difference_as_percent_of_the_mean_size": 10.8, "mean_absolute_difference_in_changes_between_members_as_percent_of_their_mean_size": 54.5}, "r²SCAN against HSE06": {"on_each_member's_sign": {"agree": 3, "disagree": 0}, "on_each_pair's_order": {"disagree": 0}, "mean_difference": -0.107, "mean_absolute_difference_as_percent_of_the_mean_size": 11.9, "mean_absolute_difference_in_changes_between_members_as_percent_of_their_mean_size": 63.6}}}, {"quantity": "the classical barrier to capturing an electron, in eV, where the level is in the gap and the curves give one under 2.5", "methods_and_checks": ["DFT, in supercells of 120 to 224 sites, with the screened hybrid HSE06, r²SCAN with 1/ε∞ of exact exchange (DD-r²SCAN), the middle-range hybrid HISS and plain r²SCAN. Each has its own band edges and its own curves, along the line between the two charges' minima. A small v is a vacancy. These missed their lab check: half of 16 in HSE06 were 0.12 to 2.3 eV where the measured activation energy is under 0.09, so a high one doesn't show that the real capture is slow."], "members": [{"member": "(+2/+1)"}, {"member": "(+1/0)", "HSE06": 0.06, "r²SCAN": 0.0}, {"member": "(0/-1)", "DD-r²SCAN": 0.0, "HISS": 0.0}]}, {"quantity": "the classical barrier to capturing a hole, in eV, where the level is in the gap and the curves give one under 2.5", "methods_and_checks": ["DFT, in supercells of 120 to 224 sites, with the screened hybrid HSE06, r²SCAN with 1/ε∞ of exact exchange (DD-r²SCAN), the middle-range hybrid HISS and plain r²SCAN. Each has its own band edges and its own curves, along the line between the two charges' minima. A small v is a vacancy. These missed their lab check: half of 16 in HSE06 were 0.12 to 2.3 eV where the measured activation energy is under 0.09, so a high one doesn't show that the real capture is slow."], "members": [{"member": "(+2/+1)", "HSE06": 0.01, "DD-r²SCAN": 0.02, "HISS": 0.0}, {"member": "(+1/0)"}, {"member": "(0/-1)"}]}]}